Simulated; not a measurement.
{"formula": "SmNi4Sn2", "space_group": "I4/mcm", "property": "plasma frequency and Fermi velocity", "method": {"name": "r²SCAN", "program": "Our DFT code and BoltzTraP2 26.3.1", "known_error": "In our tests on 28 metals, its plasma frequencies missed the measured ones by 13% in the median and were mostly too high, most of all in the magnets Fe and FeSn, at 1.7 and 2.6 times the measured."}, "notes": ["BoltzTraP2 interpolated the bands from 3991 irreducible k-points. The sums over the Fermi surface are at 300 K, without spin–orbit coupling. The plasma frequency is Drude's, unscreened. All electrons are taken to have one mean free path λ, which isn't calculated. Correlations that make electrons heavier are left out.", "The remaining notes are on the crystal's structure and ground state.", "Sm is calculated as trivalent, with its 4f electrons held in the core, so their moment and levels are left out. Its PAW file is pslibrary's, regenerated with an added f projector that was set by agreement with VASP.", "The ground state's values with spin–orbit coupling are our DFT code's without it, plus the changes that VASP finds in r²SCAN, since our DFT code can't add it with our PAW files that hold 4f electrons in the core."], "values": {"plasma_frequency_eV": 3.52, "rms_fermi_velocity_1e5_m_per_s": 3.57, "resistivity_times_mean_free_path_1e-16_ohm_m2": 14.8, "lowest_plasma_frequency_eV": 3.19, "highest_plasma_frequency_eV": 4.09, "resistivity_times_mean_free_path_along_best_axis_1e-16_ohm_m2": 11.4, "resistivity_times_mean_free_path_along_worst_axis_1e-16_ohm_m2": 17.4}, "structure": {"cell": {"a": 7.597, "c": 7.874}, "sites": [["Sm", "4a", 0, 0, 0.25], ["Ni", "16l", 0.1371, 0.6371, 0.1643], ["Sn", "8h", 0.3392, 0.8392, 0]], "relaxed_in": "r²SCAN", "starting_structure": "a calculated one from the Open Quantum Materials Database"}, "ground_state": {"method": "r²SCAN", "program": "our DFT code", "energy_above_hull_meV_per_atom": 0, "magnetic_order_without_4f_moments": "none"}, "notes_on_the_results": {"notes": ["The plasma frequency is 3.19 eV in the ab plane and 4.09 along c, with a root mean square of 3.52. On their own k-mesh, these sums have 0.60 states per eV and atom at the Fermi level.", "The resistivity times λ is 17.4 × 10⁻¹⁶ Ω m² in the ab plane and 11.4 along c, with a harmonic mean of 14.8."]}, "run_times": {"this_property": ["Our DFT code, r²SCAN single point with band energies (14 atoms, 192 k-points, bands at 40 k-points): 19 s on 4 vCPUs (AMD EPYC).", "Our DFT code, r²SCAN single point with band energies, 15 runs (14 atoms, 192 k-points): from 13 s (bands at 94 k-points) to 69 s (bands at 799 k-points) on 16 vCPUs (AMD EPYC), summing to 11 min.", "BoltzTraP2, band interpolation and Boltzmann transport, 5 runs (14 atoms): from 3 s (7 bands, 40 irreducible k-points) to 20 s (8 bands, 1,401 irreducible k-points) on 4 vCPUs (AMD EPYC), summing to 37 s.", "BoltzTraP2, band interpolation and Boltzmann transport (14 atoms, 8 bands, 3,991 irreducible k-points): 79 s on 32 vCPUs (AMD EPYC).", "Together these used 3.6 vCPU-hours."]}}